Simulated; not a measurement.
{"formula": "BaAl2Se4", "space_group": "Cccm", "property": "Seebeck coefficient against doping and temperature", "of": {"carriers": "holes"}, "method": {"name": "Boltzmann equation at a constant relaxation time, on HSE06's bands with spin–orbit coupling, as our own script fitted them to its levels and r²SCAN's", "program": "The DFT code and BoltzTraP2 26.3.1", "known_error": "In our only tests with gaps over 1 eV in r²SCAN, on three oxides and TiCoSb, whose gaps reach 2.2 eV, it fell short of all 14 measured coefficients, typically by a third. Our checks add no k-points between the lines that a note describes, so a value can occasionally be off by several times what they show, above all where many bands cross near an edge, as in a supercell."}, "notes": ["Each mass is that of one parabolic band with as many holes and the same conductivity or Seebeck coefficient.", "The values without an axis are for grains of all orientations side by side.", "While one sign of carrier conducts, the coefficient depends on how the relaxation time changes with energy, and not on its length. The second set of values has scattering in proportion to the density of states, which in doped crystals missed measurements by more, nearly always falling short, and sometimes had the wrong sign.", "The highest power factor is sought among the dopings of 10¹⁷ to 10²¹ per cm³ that give the coefficient the carriers' own sign, and leave the Fermi level within 0.5 eV of the gap.", "Doping only moves the Fermi level in the static crystal's bands, which is crude at 10²¹ per cm³. Phonon drag and polarons are left out, and whether the crystal can be so doped or so heated isn't calculated.", "The remaining notes are on the crystal's structure and ground state.", "The gap in r²SCAN+rVV10 is typically 20 to 30% too narrow, by our tests."], "structure": {"cell": {"a": 6.192, "b": 11.353, "c": 11.385}, "sites": [["Ba", "4a", 0, 0, 0.25], ["Al", "8l", 0.0007, 0.2568, 0], ["Se", "8k", 0.25, 0.25, 0.1612], ["Se", "8l", 0.2404, 0.911, 0]], "relaxed_in": "r²SCAN+rVV10", "starting_structure": "a calculated one from the Materials Project"}, "values": {"net_doping_per_cm3": [1e+18, 1e+19, 1e+20, 1e+21], "seebeck_coefficient_microvolt_per_K": {"300 K": [540, 348, 182, 61], "600 K": [662, 464, 273, 104], "900 K": [715, 517, 321, 137]}, "seebeck_coefficient_with_scattering_by_density_of_states_microvolt_per_K": {"300 K": [435, 244, 101, 29], "600 K": [568, 372, 190, 54], "900 K": [637, 440, 247, 79]}, "seebeck_coefficient_by_axis_microvolt_per_K": {"a": {"300 K": [572, 377, 200, 64], "600 K": [677, 479, 285, 110], "900 K": [726, 528, 331, 144]}, "b": {"300 K": [523, 330, 169, 59], "600 K": [650, 453, 264, 100], "900 K": [708, 509, 314, 132]}, "c": {"300 K": [537, 344, 181, 61], "600 K": [659, 461, 270, 102], "900 K": [712, 514, 318, 133]}}, "conductivity_over_relaxation_time_1e18_per_ohm_m_s": {"300 K": [0.024, 0.24, 2.2, 20], "600 K": [0.021, 0.21, 2.0, 18], "900 K": [0.018, 0.18, 1.7, 15]}, "conductivity_over_relaxation_time_by_axis_1e18_per_ohm_m_s": {"a": {"300 K": [0.02, 0.2, 2.1, 21], "600 K": [0.021, 0.21, 2.1, 19], "900 K": [0.019, 0.19, 1.8, 16]}, "b": {"300 K": [0.03, 0.29, 2.5, 20], "600 K": [0.023, 0.23, 2.2, 18], "900 K": [0.018, 0.18, 1.8, 15]}, "c": {"300 K": [0.023, 0.22, 2.1, 18], "600 K": [0.019, 0.19, 1.9, 16], "900 K": [0.016, 0.16, 1.6, 13]}}, "fermi_level_below_the_valence_band_top_eV": {"300 K": [-0.09, -0.03, 0.05, 0.19], "600 K": [-0.25, -0.13, 0.0, 0.18], "900 K": [-0.44, -0.26, -0.08, 0.14]}, "conductivity_mass_in_electron_masses": {"300 K": [1.2, 1.2, 1.3, 1.4], "600 K": [1.4, 1.4, 1.4, 1.6], "900 K": [1.6, 1.6, 1.6, 1.9]}, "seebeck_mass_in_electron_masses": {"300 K": [1.4, 1.5, 1.8, 2.1], "600 K": [1.8, 1.8, 1.9, 1.9], "900 K": [1.9, 1.9, 1.9, 1.8]}, "highest_power_factor_over_relaxation_time_1e10_W_per_m_K2_s": {"300 K": 9.1, "600 K": 22, "900 K": 29}, "doping_at_that_power_factor_per_cm3": {"300 K": 3e+20, "600 K": 5e+20, "900 K": 6e+20}, "seebeck_coefficient_at_that_power_factor_microvolt_per_K": {"300 K": 114, "600 K": 152, "900 K": 175}, "gap_of_these_bands_eV": 3.88}, "ground_state": {"method": "r²SCAN+rVV10", "program": "dft", "energy_above_hull_meV_per_atom": 0, "magnetic_order": "none"}, "notes_on_the_results": {"notes": ["The bands are r²SCAN's, corrected by a fit to HSE06's own levels at 36 k-points. Near the edges the fit misses a point that is left out of it by about 4 meV, on average.", "The bands have a gap of 3.88 eV, against a gap of 3.43 eV in r²SCAN with spin–orbit coupling.", "Within 0.3 eV of their top, the valence bands have maxima at Γ (one valley), at Γ (one valley, 0.06 eV lower) and at Γ (one valley, 0.18 eV lower).", "The sums count the calculated bands' states within 1.2 eV of the band edges, with BoltzTraP2's limit on the Fermi function's argument (fd._FD_XMAX) set to 60. For the second set, our script finds the mean squared velocity at each energy in bins of 0.005 meV, on up to eight randomly shifted k-meshes.", "BoltzTraP2 interpolated the bands from 295 k-points that symmetry leaves distinct, and misses further points near the edges by about 1 meV. The crystal's lattice planes lie up to 11.4 Å apart, so each k-point near a band edge was put on a line of 12 across the zone, at right angles to those planes. As a check, the sums were repeated with lines of half as many, and with a Fourier series that is smoother from one line to the next, each time with other random shifts. That changes the given tables of Seebeck coefficients and conductivities by 3% or less, with a coefficient's size taken as at least 86 μV/K and at most 500."]}, "run_times": {"this_property": ["r²SCAN single point, 2 runs (14 atoms): 11 s (24 k-points) and 21 s (108 k-points) on 4 vCPUs (AMD EPYC).", "r²SCAN single point with band energies (14 atoms, 24 k-points, bands at 50 k-points): 12 s on 16 vCPUs (AMD EPYC).", "r²SCAN single point with band energies (14 atoms, 24 k-points, bands at 14 k-points): 17 s on 4 vCPUs (AMD EPYC).", "r²SCAN+SOC single point with band energies, 6 runs (14 atoms, 24 k-points): from 8 s (bands at 5 k-points) to 58 s (bands at 67 k-points) on 16 vCPUs, summing to 2.5 min.", "Gaussian-process model of a hybrid's correction to the bands, 3 runs: 1 s each on 4 vCPUs (AMD EPYC), summing to 3 s.", "HSE06+SOC single point with band energies, 3 runs (14 atoms, 12 k-points, light settings): from 57 s (bands at 9 k-points) to 2.8 min (bands at 12 k-points) on 32 vCPUs, summing to 5.9 min.", "r²SCAN+SOC single point with band energies, 3 runs (14 atoms, 24 k-points, bands at 61 k-points): 1.7 to 2.0 min each on 16 vCPUs (Intel Xeon), summing to 5.5 min.", "BoltzTraP2, band interpolation and Boltzmann transport, 3 runs (14 atoms, 16 bands): from 17 s (295 irreducible k-points) to 22 s (199 irreducible k-points) on 4 vCPUs (AMD EPYC), summing to 60 s.", "BoltzTraP2, band interpolation and search for valleys (14 atoms, 16 bands, 118 irreducible k-points): 3 s on 4 vCPUs (AMD EPYC).", "Together these used 5.4 vCPU-hours."]}}